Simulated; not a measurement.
{"formula": "Sr2AmOsO6", "space_group": "P2_1/c", "property": "orbital make-up of the electronic states", "method": {"name": "r²SCAN, with Löwdin's projections of the states", "program": "our DFT code", "known_error": "In our tests on 61 crystals, our DFT code and VASP agreed within 0.05 eV on a centre and 1 point on a share nine times in ten, but another choice of orbitals often changes a share by 10 to 60% of itself, and typically moves a centre by 0.1 eV, or by 0.3 for an early metal's d and 0.7 for a metal's p."}, "notes": ["Our DFT code projects the states on free atoms' orbitals, made orthogonal by Löwdin's method, and our own script averages over energy, so counts and shares are approximate.", "A shell's centre is the mean energy of the middle 80% of its filled states, over all its element's atoms, and its marks are the means around their 10% and 90% points. Its count includes its share of the bonds, so a formally empty shell has one too.", "What a shell has below the lowest energy that is counted, as in the 2s bands of N, O and F, is left out, so its count can be short.", "Energies are from the Fermi level, and states are counted down to −12 eV. A shell may have gaps between its marks, so its centre is a mean and needn't be a level. Weight in a distant band can pull a mark far out, and the centre too.", "In reality the 5f states of Am are much changed by spin–orbit coupling and by correlation, which are left out, so their figures are only a rough guide.", "Densities of states are of both spins, and are converged to about 5%, except beside narrow peaks and in dips. Those at the Fermi level are averaged over about 0.1 eV, so beside a steep edge they take in its tail.", "The rest of the states lies in shells that aren't named, such as most elements' outer s, or in no orbital, as between the atoms. Most metals' empty p shells aren't projected on, so their neighbours' counts and shares take in part of that weight.", "The empty d shell of Sr is projected on for the shares, and not for the counts.", "The d shells of Sr and Am are wide enough to take in part of the neighbours' states, so their weight in the filled states and at the Fermi level can be too high.", "These states are calculated without spin–orbit coupling, which would split Os 5d.", "The remaining notes are on the crystal's structure and ground state.", "Nearly all the compounds of Am from which the hull is built are copies of like elements' compounds, so a missing competing phase is likelier than usual.", "A partly filled 5f shell has several states in r²SCAN, and a calculation can end in one that is up to 0.1 eV per atom above the lowest, with another gap and another ranking of the magnetic orders. In our tests against measurement, r²SCAN bound trivalent americium too weakly, by about 0.8 eV for each Am atom, and tetravalent by 0.4. So it can make americium divalent where it really isn't.", "The ground state's moments on americium are the spins alone, without the orbital moments that spin–orbit coupling brings. In trivalent americium, the usual kind, the orbital moment cancels the spin, so americium may really have no moment.", "r²SCAN puts the filled 5f levels of americium too high and the empty ones too low, which can close a gap, and then makes its magnetic order unreliable.", "Without a U, r²SCAN can turn an insulating oxide or halide with moments into a metal.", "The magnetic orders were compared without spin–orbit coupling, which is strong on Os, and can change which is lowest.", "r²SCAN can give a metal moments that are too large, or that the real one lacks, and can choose the wrong order."], "caution": "The crystal's structure or ground state is in some doubt; see the notes after the results.", "values": {"filled_shells": {"Am 6d": {"electrons_per_atom": 1.4, "centre_eV": -4.75, "lower_mark_eV": -6.9, "upper_mark_eV": -2.6}, "Am 5f": {"electrons_per_atom": 6.2, "centre_eV": -1.1, "lower_mark_eV": -3.6, "upper_mark_eV": -0.3}, "Os 5d": {"electrons_per_atom": 5.3, "centre_eV": -4.73, "lower_mark_eV": -7.0, "upper_mark_eV": -0.9}, "O 2p": {"electrons_per_atom": 5.0, "centre_eV": -4.27, "lower_mark_eV": -6.6, "upper_mark_eV": -2.5}}, "states_at_the_fermi_level_per_eV_per_atom": 0.029, "mean_states_per_eV_per_atom_in_ranges_from_the_fermi_level": {"−1.5 to 0 eV": 0.59, "−0.3 to 0 eV": 0.24, "0 to 0.3 eV": 0.17, "0 to 1.5 eV": 0.27}, "shares_at_the_fermi_level_percent": {"Am 5f": 67, "Os 5d": 16, "O 2p": 12, "Am 6d": 1, "Sr 4d": 1, "the rest": 3}, "states_at_the_fermi_level_per_eV_per_atom_of_its_element": {"Sr 4d": 0.002, "Am 6d": 0.004, "Am 5f": 0.19, "Os 5d": 0.045, "O 2p": 0.006}}, "structure": {"cell": {"a": 5.832, "b": 5.923, "c": 10.005, "beta": 124.72}, "sites": [["Sr", "4e", 0.2627, 0.0411, 0.7512], ["Am", "2a", 0, 0, 0], ["Os", "2d", 0.5, 0, 0.5], ["O", "4e", 0.1853, 0.0265, 0.2674], ["O", "4e", 0.2734, 0.6944, 0.0422], ["O", "4e", 0.3564, 0.2295, 0.0475]], "relaxed_in": "r²SCAN", "starting_structure": "a guess, made by putting other elements into another crystal's structure, with its cell estimated from like compounds, by learned potentials and a fit to DFT's volumes"}, "ground_state": {"method": "r²SCAN", "program": "our DFT code", "energy_above_hull_meV_per_atom": 4, "magnetic_order": "ferrimagnetic", "kind_of_order_is_decided_in_this_method": false}, "notes_on_the_results": {"notes": ["Within 1.5 eV of the Fermi level the density of states, per eV and atom and averaged over about 0.1 eV, is highest (1.17) at −0.90 eV. It stays above half of that from −1.33 to −0.63 eV. Within 1.5 eV of the Fermi level it is lowest (0.007) at the upper end of that range.", "The remaining notes are on the crystal's structure and ground state.", "The magnetic order is undecided, since the lowest states are too close to rank with confidence.", "The gap depends on the order: in r²SCAN and on the same k-points, another state, with opposed spins and no net moment, has a gap of 0.25 eV.", "Spin–orbit coupling takes the ground state's density of states at the Fermi level from 0.03 to 0.18 per eV per atom."]}, "run_times": {"this_property": ["Our DFT code, r²SCAN single point with density of states, 2 runs (20 atoms, 180 k-points, 968-point k-mesh for the density of states, spin-polarised): 1.9 to 6.3 min each on 16 vCPUs.", "Of these, the runs added for the analysis of the shells (methods run: r²SCAN) used 31 vCPU-minutes.", "Of these, the runs added for the analysis of the Fermi level (methods run: r²SCAN) used 1.7 vCPU-hours.", "A calculation may also rest on runs that weren't added for it."]}}